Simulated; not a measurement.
{"formula": "Na2IrO3", "space_group": "C2/m", "property": "relaxed structure and ground state", "method": {"name": "rVV10", "program": "VASP 6.6.1", "in_general": "The crystal is relaxed with density functional theory in VASP, a plane-wave PAW code, using rVV10, a nonlocal van der Waals functional, with spin. DFT starts from a learned potential's guess (PET-MAD or PET-OMat) where that lies near the starting structure, and from the starting structure too where the guess goes far. A few collinear magnetic orders are tried wherever a moment survives, and the relaxation keeps the starting symmetry unless such an order lowers it. All this is at 0 K, for perfectly ordered crystals, without zero-point energy, spin–orbit coupling or a Hubbard U. VASP gives the energies, forces and stresses, and our own optimiser moves the atoms and the cell, with the stress corrected for the finite cutoff.", "caveats": ["The ground state's runs didn't search the filling of the open d or f shell, so a state of lower energy, perhaps with a gap, may have been missed."]}, "caution": "Some of these results are doubtful; see the notes after them.", "values": {"volume_Å3_per_atom": 11.67, "density_g_per_cm3": 6.79, "formation_energy_eV_per_atom": -1.391, "band_gap_eV": 0.0, "magnetic_order": "ferromagnetic", "net_spin_moment_μB_per_formula_unit": 1.0, "largest_atomic_spin_moment_μB": 0.46}, "structure": {"cell": {"a": 5.549, "b": 9.576, "c": 5.598, "beta": 109.65}, "sites": [["Na", "2a", 0, 0, 0], ["Na", "2d", 0, 0.5, 0.5], ["Na", "4g", 0, 0.3408, 0], ["Ir", "4h", 0, 0.1669, 0.5], ["O", "4i", 0.2065, 0, 0.7108], ["O", "8j", 0.246, 0.1837, 0.2921]], "relaxed_in": "rVV10", "starting_structure": "a calculated one from the Materials Project", "before_relaxation": {"space_group": "C2/m", "cell": {"a": 5.477, "b": 9.47, "c": 5.533, "beta": 109.67}, "sites": [["Na", "2a", 0, 0, 0], ["Na", "2d", 0, 0.5, 0.5], ["Na", "4g", 0, 0.3405, 0], ["Ir", "4h", 0, 0.1669, 0.5], ["O", "4i", 0.204, 0, 0.709], ["O", "8j", 0.2453, 0.1843, 0.2928]]}}, "notes_on_the_results": {"notes": ["Relaxed Na₂IrO₃: space group C2/m, 12 atoms in the primitive cell, 11.67 Å³ per atom, 6.79 g/cm³", "Neighbours: Na1 has 6 O (2 at 2.28 and 4 at 2.48 Å) [NaO₆ octahedron, angles 80 to 100°]. Na2 has 6 O at 2.31 Å [NaO₆ octahedron, angles 81 to 99°]. Na3 has 6 O (2 at 2.30, 2 at 2.41 and 2 at 2.50 Å) [NaO₆ octahedron, angles 79 to 102°]. Ir has 6 O (2 at 2.07, 2 at 2.08 and 2 at 2.09 Å) [IrO₆ octahedron, angles 79 to 95°]. O1 has 2 Ir at 2.09 Å and 4 Na (1 at 2.28, 1 at 2.31 and 2 at 2.41 Å). O2 has 2 Ir at 2.07 and 2.08 Å (101° apart) and 4 Na at 2.30 to 2.50 Å. The shortest Na–Na distance is 3.05 Å, Na–Ir 3.19 Å and Ir–Ir 3.20 Å.", "Formation energy: −1.391 eV per atom, from bcc Na (space group Im-3m), fcc Ir (space group Fm-3m) and O₂ molecules.", "Magnetism: undecided, since the lowest states are too close to rank with confidence. One has opposed spins and no net moment, and the results here are for another, which is ferromagnetic, with a net moment of 1.00 μB per formula unit (μ₀M = 0.166 T). The moments within atomic spheres, whose radii are about 0.4 of each atom's shortest bond and so grow with it, are Ir 0.46, O1 0.10, O2 0.11 μB.", "This is the lowest state found from 14 collinear starts. On the structure relaxed from parallel spins, rougher runs with fewer k-points give the states these energies in meV per Ir, by the share of Ir–Ir pairs that are opposed: parallel, 0; none at 3.20 Å and all at 5.58 Å, +1.0; 1/3 at 3.20 Å and all at 5.58 Å, +25; 1/3 at 3.20 Å and 3/4 at 5.58 Å, +27. With the full k-points, and relaxed only where that promised a gain, the best other state lies 0.9 meV per Ir higher. The list leaves out further states, from +27 up.", "Band gap (rVV10): none, so it is a metal. The density of states at the Fermi level, averaged over about 0.1 eV, is 0.61 per eV per atom. Its spin polarisation is 99%, in favour of the minority spin. It is a half-metal: the majority spin has a gap of 1.76 eV, with the Fermi level 0.13 eV above the gap's lower edge."]}, "run_times": {"this_calculation": ["VASP, rVV10 single point, 8 runs (12 atoms): from 43 s (96 k-points, light settings) to 6.7 min (8×8×8 k-mesh, spin-polarised) on 16 vCPUs (AMD EPYC), summing to 17 min.", "VASP, rVV10 single point, 13 runs (spin-polarised): from 92 s (24 atoms, 48 k-points, light settings) to 91 min (48 atoms, 128 k-points) on 32 vCPUs, summing to 2.2 h.", "The learned potential PET-OMat, finite-difference Hessian to precondition DFT's relaxation, 2 runs: 10 s (12 atoms) and 19 s (48 atoms) on 4 vCPUs (AMD EPYC).", "VASP, rVV10 relaxation (12 atoms, 160 k-points, spin-polarised, 4 steps): 6.1 min on 16 vCPUs (AMD EPYC).", "VASP, rVV10 relaxation (48 atoms, 45 k-points, spin-polarised, 7 steps): 59 min on 32 vCPUs (AMD EPYC).", "VASP, rVV10 single point with band energies (12 atoms, 8×8×8 k-mesh, bands at 283 k-points, spin-polarised): 12 min on 16 vCPUs (AMD EPYC).", "Together these used 110 vCPU-hours."]}}